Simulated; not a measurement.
{"formula": "Ca2RhHfO6", "space_group": "P2_1/c", "property": "lattice thermal conductivity", "of": {"temperature_K": 300}, "method": {"name": "the phonons' Boltzmann equation with three-phonon, four-phonon and isotope scattering but none by electrons or spins, and wave-like tunnelling between branches, on forces from r²SCAN", "program": "The DFT code, phono3py 4.13 and FourPhonon 1.3, with our own scripts for the force constants", "known_error": "In our test on six metals, against the lattice's part in published calculations that have the electrons' scattering, three came within 15% and three were about 2 to 4 times too high, and four carbides and nitrides that we checked for their high values were 4 to 9 times too high."}, "notes": ["The crystal is taken as perfectly ordered, and any mixing of its elements on one kind of site, as in a solid solution, would usually lower the conductivity, and greatly if their masses differ widely.", "The conductivity is a mean over directions, for the perfect lattice as it is at 0 K, whether or not that survives to this temperature.", "The force constants were fitted to the forces in 70 randomly displaced supercells, without the long-range forces of Born charges, which need a gap.", "The forces are those of the ferromagnetic state that was calculated, at 0 K. Heat that the spins carry is left out, and so is their scattering of phonons. That scattering would lower the lattice's part, above all where the spins are disordered.", "In r²SCAN the crystal has no gap, or one of under 0.1 eV. Heat that electrons carry, which is most of a good metal's, is left out, and so is their scattering of phonons. In our test, InAs, InSb and black phosphorus, whose calculated gaps are under 0.1 eV, came within 13% of their measured conductivities. Cu, TiC and θ-TaN came within 15% of the lattice's part in published calculations that have that scattering, but W was 4 times as high. Al was about 2 to 3.5 times as high as published even without it. TiN, HfN, TaC and NbC, which were checked for their high values, were 4 to 9 times as high as published lattice parts.", "The strongest bonds set the cubic forces' share, which says little of a loosely held atom.", "The carriers' medians are weighted by the heat that each mode carries, and that of the free path needn't be the product of the other two. These medians follow whichever modes still carry the heat, so more scattering can raise them.", "Branches are counted from the lowest at each wavevector.", "The phonons' mesh has 315 wavevectors, and a listed mode's share of the heat is that of all its equivalent wavevectors together. The modes nearest Γ also stand for the longer waves that the mesh misses, so their shares, and those of the lowest frequencies, depend on the mesh.", "Tunnelling between branches is in the conductivity, and is left out of the shares of the heat and of the medians.", "The heat capacity and the diffusivity too are the vibrations' alone.", "The supercells' electrons are smeared by 0.2 eV, which weakens any anomaly that comes from the Fermi surface.", "Wavevectors q are in the reciprocal axes of the conventional cell.", "The values leave out spin–orbit coupling.", "The remaining notes are on the crystal's structure and ground state.", "Without a U, r²SCAN can turn an insulating oxide or halide with moments into a metal.", "The magnetic orders were compared without spin–orbit coupling, which is strong on Rh, and can change which is lowest.", "r²SCAN can give a metal moments that are too large, or that the real one lacks, and can choose the wrong order."], "structure": {"cell": {"a": 5.478, "b": 5.628, "c": 9.495, "beta": 125.02}, "sites": [["Ca", "4e", 0.2343, 0.0518, 0.7494], ["Rh", "2a", 0, 0, 0], ["Hf", "2d", 0.5, 0, 0.5], ["O", "4e", 0.1468, 0.2098, 0.4509], ["O", "4e", 0.243, 0.7041, 0.4481], ["O", "4e", 0.3386, 0.029, 0.2441]], "relaxed_in": "r²SCAN", "starting_structure": "a calculated one from the Alexandria database"}, "values": {"conductivity_W_per_m_K": 5.9, "conductivity_by_axis_W_per_m_K": {"a": 5.4, "b": 5.5, "c": 5.9}, "principal_conductivities_W_per_m_K": [5.3, 5.5, 7.0], "isotopically_pure_conductivity_W_per_m_K": 5.9, "conductivity_in_100_nm_grains_W_per_m_K": 3.9, "conductivity_by_axis_within_one_100_nm_grain_W_per_m_K": {"a": 3.6, "b": 3.6, "c": 3.8}, "frequency_below_which_heat_is_carried_in_100_nm_grains_cm-1": {"50%": 80, "90%": 225}, "percent_of_heat_by_the_lowest_three_branches_in_100_nm_grains": 64, "lattice_thermal_diffusivity_mm2_per_s": 2.1, "isochoric_heat_capacity_MJ_per_m3_K": 2.76, "heat_carriers": {"median_free_path_nm": 51, "median_speed_km_per_s": 3.3, "median_lifetime_ps": 12, "percent_of_heat_capacity_that_carries_half_the_heat": 0.45}, "frequency_below_which_heat_is_carried_cm-1": {"50%": 64, "90%": 172}, "percent_of_heat_by_frequency_cm-1": {"0 to 50": 29, "50 to 75": 27, "75 to 100": 21, "100 to 125": 8, "125 to 150": 3, "150 to 175": 2, "175 to 200": 2, "200 to 225": 2, "225 to 250": 1, "over 250": 5}, "percent_of_heat_by_branch": {"1": 26, "2": 24, "3": 27, "4": 4, "5": 4, "6": 2, "7 to 60": 14}, "modes_that_carry_the_most_heat": [{"branch": 3, "at": "q = (1/9, 0, 0)", "equivalent_wavevectors": 2, "frequency_cm-1": 52, "speed_km_per_s": 6.0, "lifetime_ps": 33, "percent_of_heat": 4.2}, {"branch": 3, "at": "q = (0, 1/7, 0)", "equivalent_wavevectors": 2, "frequency_cm-1": 57, "speed_km_per_s": 6.5, "lifetime_ps": 22, "percent_of_heat": 3.6}, {"branch": 3, "at": "q = (0, 1/7, 1/5)", "equivalent_wavevectors": 4, "frequency_cm-1": 80, "speed_km_per_s": 6.0, "lifetime_ps": 15, "percent_of_heat": 3.4}, {"branch": 3, "at": "q = (0, 0, 1/5)", "equivalent_wavevectors": 2, "frequency_cm-1": 61, "speed_km_per_s": 6.7, "lifetime_ps": 20, "percent_of_heat": 3.2}, {"branch": 3, "at": "q = (1/9, 0, −1/5)", "equivalent_wavevectors": 2, "frequency_cm-1": 49, "speed_km_per_s": 6.0, "lifetime_ps": 25, "percent_of_heat": 3.0}, {"branch": 3, "at": "q = (1/9, 1/7, −1/5)", "equivalent_wavevectors": 4, "frequency_cm-1": 76, "speed_km_per_s": 5.9, "lifetime_ps": 12, "percent_of_heat": 2.7}, {"branch": 3, "at": "q = (1/9, 1/7, 0)", "equivalent_wavevectors": 4, "frequency_cm-1": 77, "speed_km_per_s": 6.0, "lifetime_ps": 12, "percent_of_heat": 2.6}, {"branch": 1, "at": "q = (1/9, 0, −1/5)", "equivalent_wavevectors": 2, "frequency_cm-1": 29, "speed_km_per_s": 4.0, "lifetime_ps": 44, "percent_of_heat": 2.3}], "heat_capacity_weighted_anharmonic_linewidth_percent_of_frequency": 1.8, "cubic_forces_at_classical_thermal_displacements_percent_of_harmonic": 16, "four_phonon_percent_of_heat_carrying_phonons_scattering": 6, "tunnelling_percent_of_conductivity": 7}, "ground_state": {"method": "r²SCAN", "program": "dft", "energy_above_hull_meV_per_atom": 38, "magnetic_order": "ferromagnetic"}, "notes_on_the_results": {"notes": ["The direction of the lowest principal value lies 17° from a.", "The conductivity would be 7% higher without four-phonon scattering, and unchanged in the relaxation-time approximation.", "Our own correction for the longest sound waves, which phono3py's mesh samples poorly, gives 18% of the conductivity.", "The grains' walls are taken to scatter every phonon. The conductivity in grains includes 0.41 W/(m K) of tunnelling, which was calculated again with the walls' scattering added to the modes' widths. The values by axis within one grain include tunnelling.", "Tunnelling isn't calculated again for the mean values without four-phonon scattering and with one isotope of each element, but is held at 0.41 W/(m K).", "By the fitted force constants, the lowest optical mode at Γ is 90 cm⁻¹, moving the atoms mostly along a, with 61% of its kinetic energy on Hf, 14% on Ca, 13% on O and 12% on Rh; and the lowest mode of the waves that double the cell, at q = (0, 0, 1/2), is 67 cm⁻¹, moving the atoms mostly along a, with 50% of its kinetic energy on Hf, 18% on O, 17% on Rh and 15% on Ca. A mode can be low because its atoms are heavy, so these shares needn't show which atom is held most loosely.", "A separate calculation of its harmonic spectrum, by frozen waves, found no imaginary mode at its own wavevectors."]}, "run_times": {"this_property": ["Drawing of randomly displaced supercells: 2 s on 4 vCPUs (AMD EPYC).", "r²SCAN single point, 74 runs (spin-polarised): from 50 s (60 atoms, 30 k-points) to 6.2 min (100 atoms, 48 k-points) on 16 vCPUs, summing to 3.1 h.", "phono3py and FourPhonon, phonon Boltzmann transport with three-phonon scattering and randomly sampled four-phonon processes, after a fit of force constants to given forces (20 atoms, 315 three-phonon q-points): 5.3 min on 16 vCPUs (AMD EPYC).", "Together these used 50 vCPU-hours."]}}